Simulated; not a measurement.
{"material": "amorphous SiO₂/largely crystalline HfO₂ with an oxide layer of 75% Pm and 25% Ce", "family": "dipole layers between amorphous silica and largely crystalline hafnia", "design": {"dopant": "Ce", "codopant": "Pm", "share": 75}, "added_cations_1e14_per_cm2": {"Ce": 1.81, "Pm": 5.44}, "method": "Learned potentials made this structure. NEP89 quenched the two films, and PET-MAD relaxed them, and then, with every mass set to 25 u, melted the middle of the stack at 5000 K, held it at 3200 K for 4.5 ps, cooled it to 1400 K in 9 ps and then to 100 K, and relaxed it. r²SCAN in our DFT code at 500 eV (PAW, Γ point, dipole correction) then relaxed it for up to 12 steps, towards 0.12 eV/Å. Atoms tagged 0 stayed where the potentials put them, and those tagged 2 moved as one body. The undoped stacks' and crystalline oxides' values were calculated beforehand in our DFT code, with the same PAW files. A threshold shift is the vacuum step of a blank, which is the same stack with a layer of HfO₂, less this stack's. The learned potential is poor for open 4f shells, so it melted La in place of Pm, and only the DFT relaxation tells the two apart. There Pm is trivalent, with its 4f electrons held in the core, so their levels are left out of the gap.", "check_against_measurements": "This method missed its check: for six elements, differences between mean shifts were 0.32 V off, where 0.25 was allowed and predicting no change gives 0.44. That supports a large change's direction, and not its size. The other quantities are unchecked. No measured shift was compared for Ce. No measured shift was compared for Pm.", "limits": "There is no silicon channel, gate metal or fixed charge, and the layer was put at the interface by hand. The potentials have no explicit long-range electrostatics. PET-MAD's energies favour large dipoles more than r²SCAN's do, so it probably exaggerates differences between layers. The slab's free faces can set its gap. The melt's height is fixed by an assumed volume for each oxide, which the added thickness mostly repeats.", "note": "This is one small glass. Its step scatters from glass to glass by 0.6 to 1.2 V, depending on the layer, so only the mean of many is a prediction. A state's shares are as our DFT code divides it among the atoms, and another division would give other shares.", "caution": "Some of these results are doubtful; see the notes after them.", "zero_of_the_shifts": "The blank only adds HfO₂ to HfO₂, which should shift nothing, yet its vacuum step lies 0.26 ± 0.05 V from that of the stack with no layer, for an unknown cause. So the zero of these shifts is unsure by about that much, and those from the blank were mostly more negative than the measured ones.", "threshold_shift_of_all_cells_V": {"mean": -0.546, "standard_error": 0.064, "cells": 127, "mean_from_the_stack_with_no_layer": -0.279}, "r2SCAN": {"vacuum_step_hafnia_less_silica_eV": -0.357, "slab_gap_eV": 0.706, "highest_filled_state_shares": {"O": 0.94, "Si": 0.0, "Hf": 0.05, "Ce": 0.0, "Pm": 0.01}, "lowest_empty_state_shares": {"O": 0.03, "Si": 0.0, "Hf": 0.0, "Ce": 0.96, "Pm": 0.0}, "threshold_shift_V": -1.236, "largest_force_left_eV_per_angstrom": 0.058, "dopants": {"Ce": {"effective_coordination_number": 5.54, "oxygen_bond_angstrom": 2.269, "share_of_its_oxygens_on_Si": 0.46, "share_of_its_oxygens_on_Hf": 0.54}, "Pm": {"effective_coordination_number": 5.66, "oxygen_bond_angstrom": 2.393, "share_of_its_oxygens_on_Si": 0.42, "share_of_its_oxygens_on_Hf": 0.65}}, "Si_O_Si_bridges": 39, "oxygens_on_one_Si": 18, "O_O_bonds": 0}, "structure_from_the_learned_potentials": {"cell_angstrom": [10.5, 10.5, 30.0], "elements": "O O O Si O O Si O O Si Si Si O O Si Si O Si O Si O Si Si Si O O Si O Si O O O Si Si O O Si O O Si O O Si O O O O O O O O O O Si O Si Si O O Si O O O O O O O O Si O O O O O O O Hf Hf Hf Hf Hf Hf O Hf O Hf O O O O Hf O Hf O O O Hf O O Hf O O O O O O Hf Hf O O O O Hf Hf O O O O O O O O O O Hf O O O O O Hf Hf Hf Hf O Hf O Hf O O O O O Hf O O Ce Pm O Pm O O Pm O O O Pm O Pm O Pm O Ce O O", "tags": "100100001000001110111101111100100010100001000010111100110001100001110101211222212111111212221122221122111111212121212111212221212211222212121221111111111111111111111", "positions_angstrom": [[1.161, 6.056, 19.336], [1.394, 6.51, 7.75], [8.62, 4.161, 5.493], [0.235, 6.428, 11.399], [8.257, 10.079, 9.032], [5.277, 7.773, 5.965], [3.845, 8.242, 6.532], [9.301, 0.424, 6.931], [4.873, 8.26, 10.567], [4.896, 7.31, 9.243], [1.675, 0.043, 9.118], [8.517, 4.153, 8.621], [9.757, 8.275, 7.664], [2.667, 0.768, 8.081], [7.553, 0.481, 10.244], [0.264, 0.365, 16.505], [4.531, 3.002, 10.409], [6.628, 7.547, 6.818], [4.56, 5.781, 9.76], [2.456, 7.113, 15.653], [0.308, 4.778, 11.757], [6.204, 8.367, 11.528], [4.367, 3.67, 6.536], [7.122, 8.426, 14.508], [8.586, 1.13, 11.292], [4.782, 4.802, 12.282], [7.95, 5.766, 11.43], [1.198, 7.252, 12.366], [2.022, 5.938, 6.368], [6.277, 7.185, 8.385], [6.83, 9.773, 11.087], [3.202, 4.806, 6.401], [3.911, 0.792, 7.071], [8.727, 9.536, 7.582], [0.577, 0.828, 18.047], [3.847, 7.892, 8.136], [1.864, 0.816, 12.131], [3.892, 2.138, 6.113], [4.679, 3.568, 8.125], [0.535, 7.675, 8.471], [0.061, 2.708, 6.662], [1.383, 1.222, 15.669], [7.195, 4.681, 6.163], [7.486, 8.92, 6.751], [1.434, 8.998, 8.714], [0.747, 5.16, 5.651], [1.182, 2.366, 11.9], [3.81, 9.864, 6.29], [0.262, 6.928, 9.876], [6.561, 1.742, 9.807], [2.488, 7.128, 17.268], [3.203, 0.954, 12.996], [7.202, 4.192, 7.701], [10.064, 4.243, 6.312], [6.842, 6.9, 11.157], [4.207, 4.574, 10.786], [5.148, 2.332, 9.053], [7.341, 6.294, 6.102], [0.371, 0.977, 8.917], [1.698, 3.933, 12.05], [2.153, 0.204, 10.648], [2.702, 7.331, 5.778], [9.688, 4.899, 7.764], [8.979, 2.593, 8.737], [5.714, 4.137, 5.685], [2.632, 8.542, 14.893], [2.584, 4.538, 10.865], [8.264, 4.829, 10.086], [9.943, 1.676, 7.786], [2.538, 2.096, 19.991], [5.21, 1.019, 8.067], [6.565, 7.298, 15.555], [9.901, 0.922, 24.507], [9.721, 3.692, 14.664], [7.778, 4.731, 12.657], [1.152, 3.315, 22.491], [2.904, 4.732, 22.972], [1.151, 2.07, 24.079], [8.157, 7.314, 24.082], [4.291, 4.496, 14.192], [6.403, 4.733, 22.972], [1.062, 3.875, 19.765], [8.402, 8.829, 17.871], [1.245, 7.727, 20.545], [9.635, 7.435, 20.116], [5.471, 3.005, 16.821], [6.969, 7.501, 19.773], [8.163, 8.564, 22.5], [3.182, 7.257, 20.246], [1.153, 5.843, 22.692], [9.904, 9.978, 22.985], [1.155, 8.564, 22.499], [1.141, 0.465, 20.005], [9.236, 0.939, 16.437], [9.907, 8.611, 24.462], [2.903, 8.613, 24.455], [8.153, 2.067, 24.077], [2.901, 3.365, 24.447], [9.941, 10.082, 20.901], [9.259, 2.222, 18.195], [9.902, 3.363, 24.452], [4.652, 0.594, 22.688], [5.009, 6.611, 18.195], [8.184, 6.026, 17.547], [6.75, 10.005, 20.911], [4.819, 3.777, 18.529], [8.346, 9.018, 19.974], [4.287, 3.071, 20.33], [4.654, 5.847, 22.684], [2.938, 4.612, 20.685], [6.4, 3.364, 24.443], [5.248, 1.033, 16.605], [2.901, 9.981, 22.981], [6.681, 7.452, 17.632], [2.908, 6.17, 24.5], [7.047, 9.88, 15.204], [8.155, 0.591, 22.693], [9.977, 4.721, 20.867], [10.382, 2.148, 20.032], [5.771, 1.792, 20.443], [2.902, 0.924, 24.503], [1.078, 9.004, 19.084], [1.15, 0.592, 22.694], [4.65, 3.32, 22.489], [6.402, 9.982, 22.981], [6.312, 4.722, 20.896], [6.404, 6.17, 24.5], [10.329, 3.832, 17.886], [8.158, 3.315, 22.491], [8.155, 5.844, 22.688], [7.635, 1.647, 20.728], [7.155, 0.19, 17.038], [4.651, 2.07, 24.073], [4.656, 7.317, 24.079], [9.903, 6.168, 24.505], [9.904, 4.73, 22.977], [3.793, 2.979, 15.476], [1.154, 7.315, 24.083], [6.037, 4.278, 15.286], [6.405, 8.612, 24.452], [2.713, 9.928, 20.878], [4.654, 8.569, 22.496], [6.4, 0.924, 24.501], [3.249, 5.842, 18.74], [9.208, 6.717, 11.827], [7.348, 2.344, 17.138], [0.348, 8.516, 13.905], [9.225, 2.796, 12.543], [3.501, 5.979, 15.143], [3.528, 0.334, 15.105], [0.74, 10.44, 12.922], [6.152, 8.404, 13.162], [4.74, 8.918, 20.006], [8.662, 7.922, 14.253], [0.281, 9.31, 16.089], [8.146, 0.577, 19.063], [8.173, 5.289, 15.13], [2.293, 4.192, 18.017], [10.404, 7.395, 17.629], [2.312, 4.086, 13.519], [1.33, 3.686, 15.921], [5.88, 9.355, 17.915], [8.069, 5.417, 20.055], [8.037, 3.192, 19.53], [0.877, 6.628, 15.343]]}, "structure_after_r2SCAN": {"cell_angstrom": [10.5, 10.5, 30.0], "elements": "O O O Si O O Si O O Si Si Si O O Si Si O Si O Si O Si Si Si O O Si O Si O O O Si Si O O Si O O Si O O Si O O O O O O O O O O Si O Si Si O O Si O O O O O O O O Si O O O O O O O Hf Hf Hf Hf Hf Hf O Hf O Hf O O O O Hf O Hf O O O Hf O O Hf O O O O O O Hf Hf O O O O Hf Hf O O O O O O O O O O Hf O O O O O Hf Hf Hf Hf O Hf O Hf O O O O O Hf O O Ce Pm O Pm O O Pm O O O Pm O Pm O Pm O Ce O O", "tags": "100100001000001110111101111100100010100001000010111100110001100001110101211222212111111212221122221122111111212121212111212221212211222212121221111111111111111111111", "positions_angstrom": [[0.651, 6.242, 18.961], [1.394, 6.51, 7.75], [8.62, 4.161, 5.493], [0.13, 6.431, 11.343], [8.257, 10.079, 9.032], [5.277, 7.773, 5.965], [3.845, 8.242, 6.532], [9.301, 0.424, 6.931], [4.773, 8.325, 10.494], [4.896, 7.31, 9.243], [1.675, 0.043, 9.118], [8.517, 4.153, 8.621], [9.757, 8.275, 7.664], [2.667, 0.768, 8.081], [7.562, 0.54, 10.226], [-0.194, 0.55, 16.176], [4.505, 2.996, 10.4], [6.628, 7.547, 6.818], [4.5, 5.789, 9.73], [2.089, 7.308, 15.509], [0.138, 4.77, 11.548], [6.105, 8.462, 11.415], [4.367, 3.67, 6.536], [6.81, 8.405, 14.381], [8.56, 1.178, 11.297], [4.558, 4.866, 12.221], [7.841, 5.868, 11.354], [1.098, 7.227, 12.317], [2.022, 5.938, 6.368], [6.277, 7.185, 8.385], [6.743, 9.866, 11.023], [3.202, 4.806, 6.401], [3.911, 0.792, 7.071], [8.727, 9.536, 7.582], [0.116, 0.979, 17.719], [3.847, 7.892, 8.136], [1.67, 0.856, 12.064], [3.892, 2.138, 6.113], [4.679, 3.568, 8.125], [0.535, 7.675, 8.471], [0.061, 2.708, 6.662], [0.926, 1.433, 15.372], [7.195, 4.681, 6.163], [7.486, 8.92, 6.751], [1.434, 8.998, 8.714], [0.747, 5.16, 5.651], [0.93, 2.368, 11.783], [3.81, 9.864, 6.29], [0.159, 6.929, 9.832], [6.586, 1.81, 9.761], [2.088, 7.428, 17.102], [2.967, 1.112, 12.952], [7.202, 4.192, 7.701], [10.064, 4.243, 6.312], [6.806, 7.032, 10.985], [4.089, 4.56, 10.715], [5.148, 2.332, 9.053], [7.341, 6.294, 6.102], [0.371, 0.977, 8.917], [1.512, 3.908, 11.865], [2.127, 0.216, 10.641], [2.702, 7.331, 5.778], [9.688, 4.899, 7.764], [8.979, 2.593, 8.737], [5.714, 4.137, 5.685], [2.255, 8.722, 14.722], [2.46, 4.429, 10.687], [8.23, 4.858, 10.07], [9.943, 1.676, 7.786], [2.041, 2.291, 19.614], [5.21, 1.019, 8.067], [6.102, 7.307, 15.35], [9.411, 1.136, 24.137], [9.399, 3.853, 14.481], [7.549, 4.86, 12.565], [0.662, 3.53, 22.121], [2.414, 4.947, 22.603], [0.662, 2.284, 23.709], [7.668, 7.529, 23.712], [3.931, 4.667, 14.092], [5.914, 4.948, 22.602], [0.58, 4.044, 19.403], [7.947, 8.981, 17.589], [0.732, 7.859, 20.229], [9.149, 7.614, 19.788], [5.027, 3.114, 16.609], [6.503, 7.668, 19.506], [7.673, 8.778, 22.13], [2.669, 7.41, 19.997], [0.663, 6.057, 22.322], [9.414, 10.193, 22.615], [0.665, 8.779, 22.129], [0.68, 0.628, 19.675], [8.78, 1.09, 16.092], [9.418, 8.825, 24.092], [2.413, 8.827, 24.085], [7.663, 2.282, 23.707], [2.411, 3.579, 24.078], [9.444, 10.293, 20.548], [8.81, 2.387, 17.842], [9.412, 3.578, 24.083], [4.162, 0.809, 22.318], [4.555, 6.836, 18.025], [7.8, 6.21, 17.288], [6.222, 10.187, 20.552], [4.344, 3.984, 18.246], [7.853, 9.206, 19.691], [3.79, 3.229, 20.014], [4.165, 6.061, 22.314], [2.444, 4.792, 20.345], [5.911, 3.578, 24.073], [4.807, 1.131, 16.322], [2.411, 10.195, 22.611], [6.222, 7.625, 17.383], [2.418, 6.384, 24.131], [6.762, 9.878, 15.011], [7.665, 0.805, 22.323], [9.518, 4.906, 20.51], [9.899, 2.322, 19.683], [5.327, 2.021, 20.076], [2.413, 1.139, 24.134], [0.573, 9.161, 18.775], [0.661, 0.807, 22.324], [4.16, 3.535, 22.119], [5.913, 10.196, 22.611], [5.836, 4.924, 20.539], [5.915, 6.385, 24.13], [9.896, 3.973, 17.502], [7.669, 3.529, 22.121], [7.666, 6.058, 22.319], [7.182, 1.862, 20.371], [6.719, 0.318, 16.778], [4.162, 2.284, 23.703], [4.166, 7.531, 23.709], [9.414, 6.383, 24.135], [9.415, 4.944, 22.607], [3.366, 3.144, 15.319], [0.665, 7.53, 23.713], [5.666, 4.414, 15.148], [5.916, 8.827, 24.083], [2.298, 10.14, 20.494], [4.164, 8.783, 22.127], [5.911, 1.138, 24.131], [2.79, 6.02, 18.485], [9.125, 6.776, 11.81], [6.912, 2.475, 16.824], [0.01, 8.525, 13.72], [9.022, 3.035, 12.403], [3.106, 6.149, 15.023], [3.018, 0.499, 15.026], [0.575, 10.402, 12.793], [5.93, 8.407, 13.005], [4.298, 8.948, 19.73], [8.323, 7.778, 14.226], [-0.151, 9.483, 15.789], [7.682, 0.751, 18.727], [7.77, 5.362, 15.037], [1.843, 4.408, 17.676], [9.939, 7.646, 17.373], [2.009, 4.196, 13.35], [0.954, 3.844, 15.657], [5.423, 9.496, 17.672], [7.61, 5.59, 19.7], [7.584, 3.386, 19.155], [0.514, 6.796, 15.2]]}, "notes_on_the_results": {"known_limit": "Where our DFT code holds a lanthanide's 4f shell in the core, it uses pslibrary's PAW files with an added f projector. That projector was set by agreement with VASP, so a repeat in VASP isn't wholly independent. "}, "run_times": ["melt and quench of 2 cells with the learned potential PET-MAD, 64 runs (165 atoms): 2,588 to 6,067 s each on 4 vCPUs (AMD EPYC, Intel Xeon).", "r²SCAN relaxation in our DFT code, 128 runs (165 atoms): 529 to 2,604 s each on 16 vCPUs (AMD EPYC, Intel Xeon).", "HSE06 single point in our DFT code, 4 runs (165 atoms): 817 to 1,322 s each on 16 vCPUs (AMD EPYC, Intel Xeon)."]}